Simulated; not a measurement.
{"formula": "AgInSnSe4", "space_group": "I-4", "property": "second-order optical susceptibility", "method": {"name": "r²SCAN perturbation theory to third order, for the electrons at low frequency with the ions held, on the structure from r²SCAN+rVV10", "program": "The DFT code, with our own scripts for the figures over directions", "known_error": "In our tests on CdTe, ZnGeP₂, GaAs and ZnO, whose gaps in r²SCAN are under 1.5 eV, the largest entries were 1.2, 1.2, 1.35 and 3.2 times those measured with infrared light (ZnO's by Zu et al., arXiv:2304.14532), and a smaller entry was far rougher."}, "notes": ["The response has local fields but no excitons, and keeps r²SCAN's own gap, which is about 1.1 eV on its k-mesh, though a mesh can miss the band edges.", "d is half of χ⁽²⁾, in Voigt's notation with x, y and z along a, b and c. Symmetry, and Kleinman's at low frequency, gives the entries that aren't listed, and all change sign in the inverted crystal.", "A powder's d is Kurtz and Perry's root mean square over orientations, which ignores phase matching. The largest d is a size, without its sign.", "The values leave out spin–orbit coupling.", "The remaining notes are on the crystal's structure and ground state.", "r²SCAN+rVV10 puts Cu's and Ag's filled d levels too high, so such a compound's gap is typically 0.6 to 1.1 eV too narrow, and can close."], "structure": {"cell": {"a": 5.866, "c": 11.311}, "sites": [["Ag", "2a", 0, 0, 0], ["In", "2c", 0, 0.5, 0.25], ["Sn", "2b", 0, 0, 0.5], ["Se", "8g", 0.218, 0.2672, 0.6374]], "relaxed_in": "r²SCAN+rVV10", "starting_structure": "a calculated one from the Materials Project"}, "values": {"powder_d_pm_per_V": 62.4, "largest_d_with_pump_and_harmonic_polarised_alike_pm_per_V": 85.3, "light_polarised_for_that_d": "at θ = 55° from z and φ = −31° from x", "d_pm_per_V": {"d14": 65.0, "d31": -35.1}, "refractive_indices_for_light_polarised": {"across c": 2.797, "along c": 2.817}, "miller_ratio_pm_per_V": 0.193}, "ground_state": {"method": "r²SCAN+rVV10", "program": "dft", "energy_above_hull_meV_per_atom": 6, "magnetic_order": "none"}, "notes_on_the_results": {"notes": ["Miller's ratio is the powder's d over the cube of the mean linear susceptibility. The run bounds its own numerical error at 0.03 pm/V in an entry of d."]}, "run_times": {"this_property": ["r²SCAN DFPT Raman tensors and χ⁽²⁾ with their ground state (7 atoms, 4×4×4 k-mesh, 10×10×10 k-mesh for the density and further k-points of its own for the field's response): 11 min on 16 vCPUs (Intel Xeon)."]}}